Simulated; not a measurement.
{"formula": "Cr2Pd8Cu", "space_group": "C2/m", "property": "relaxed structure and formation energy", "method": {"name": "r²SCAN", "program": "dft", "known_error": "On magnetic metals in our tests, it missed measured formation enthalpies by 0.08 eV per atom and volumes by 2% on average. Its competing phases and elements may have used any of our builds. Put on one zero, their energies agreed within 0.13 meV per atom in nine of ten, but about one magnetic run in fifty ended in another state."}, "notes": ["The hull is built from a list of measured and predicted phases of these elements, in the same method. Most of those were relaxed by a learned potential and then loosely by DFT, which in a few left the potential's cell as it was.", "In our tests the cohesive energies of 22 transition metals missed by 0.4 eV per atom on average, and a compound carries its elements' errors in proportion.", "The states at the Fermi level are averaged over about 0.1 eV.", "A label such as Pd1 counts that element's sites, in the structure's order.", "The formation energy is relative to antiferromagnetic bcc Cr, fcc Pd (ferromagnetic in r²SCAN, unlike the real metal; the moments lower that metal by about 10 meV per Pd atom) and fcc Cu.", "Our list of phases has no other structure of this formula, so none was compared.", "r²SCAN puts the magnetic metals Cr, Fe and Co too low in energy beside many of their compounds, so one that has been made can seem unstable, most of all where that element is among its competing phases. In our tests, the formation energies of CoSb, Co₂P, Zr₂Co, HfCo₂, FeGe, FeSi and Cr₃Si lay about 0.1 to 0.2 eV per atom above measured ones, but those of Pt's alloys with Cr or Fe (CrPt₃, FePt, FePt₃ and Fe₃Pt) lay about as far below.", "r²SCAN can give a metal moments that are too large, or that the real one lacks, and can choose the wrong order."], "values": {"formation_energy_eV_per_atom": -0.116, "energy_above_hull_meV_per_atom": 24, "cohesive_energy_eV_per_atom": 4.09, "band_gap_eV": 0.0, "states_at_fermi_level_per_eV_per_atom": 0.95, "unenhanced_sommerfeld_coefficient_mJ_per_K2_per_mol_of_atoms": 2.24, "density_g_per_cm3": 10.61, "volume_Å3_per_atom": 14.49, "magnetic_order": "antiferromagnetic", "kind_of_order_is_decided_in_this_method": true, "net_moment_μB_per_formula_unit": 0.0, "dimensions_of_bonding": 3, "is_polar": false, "nearest_neighbours_Å": {"Cr–Pd": 2.66, "Pd–Cu": 2.67}, "neighbours": {"Cr": "10 Pd at 2.66 to 2.79 Å and 2 Cr at 2.82 Å [cuboctahedron]", "Pd1": "3 Cr at 2.69 Å, 1 Cu at 2.72 Å and 8 Pd at 2.73 to 2.82 Å [cuboctahedron]", "Pd2": "3 Cr (1 at 2.66 and 2 at 2.79 Å), 1 Cu at 2.67 Å and 8 Pd (3 at 2.73, 3 at 2.74 and 2 at 2.75 Å) [cuboctahedron]", "Pd3": "3 Cr (1 at 2.67 and 2 at 2.69 Å), 7 Pd (1 at 2.72, 3 at 2.73 and 3 at 2.75 Å) and 2 Cu at 2.77 Å [cuboctahedron]", "Pd4": "1 Cr at 2.70 Å, 9 Pd at 2.72 to 2.81 Å and 2 Cu at 2.75 Å [cuboctahedron]", "Cu": "12 Pd at 2.67 to 2.77 Å [cuboctahedron]"}, "shortest_distances_of_other_pairs_Å": {"Cr–Cu": 3.79, "Cu–Cu": 3.94}, "lowest_mixture_of_other_formulas": [{"formula": "CrPd3", "space_group": "Pm-3m", "share_of_atoms": 0.654, "formation_energy_eV_per_atom": -0.161, "structure_is_from": "the Materials Project"}, {"formula": "PdCu", "space_group": "Pm-3m", "share_of_atoms": 0.182, "formation_energy_eV_per_atom": -0.124, "structure_is_from": "the Materials Project"}, {"formula": "CrPd8", "space_group": "I4/mmm", "share_of_atoms": 0.164, "formation_energy_eV_per_atom": -0.078, "structure_is_from": "OQMD"}], "energy_above_that_mixture_meV_per_atom": 24}, "structure": {"cell": {"a": 13.761, "b": 3.94, "c": 6.135, "beta": 106.53}, "sites": [["Cr", "4i", 0.274, 0, 0.3596], ["Pd", "4i", 0.095, 0, 0.4549], ["Pd", "4i", 0.18, 0, 0.9164], ["Pd", "4i", 0.3598, 0, 0.8091], ["Pd", "4i", 0.4551, 0, 0.2694], ["Cu", "2a", 0, 0, 0]], "relaxed_in": "r²SCAN", "before_relaxation": {"source": "a calculated one from the Alexandria database", "space_group": "C2/m", "cell": {"a": 14.108, "b": 3.81, "c": 6.145, "beta": 104.96}, "sites": [["Cr", "4i", 0.2673, 0, 0.3869], ["Pd", "4i", 0.0968, 0, 0.46], ["Pd", "4i", 0.1825, 0, 0.9116], ["Pd", "4i", 0.3581, 0, 0.8075], ["Pd", "4i", 0.454, 0, 0.2665], ["Cu", "2a", 0, 0, 0]]}}, "notes_on_the_results": {"notes": ["DFT reaches this structure both by itself and after a learned potential has taken the relaxation's first steps. No distortion of lower symmetry was looked for, except any that an order of spins or orbitals brings, so the crystal may be unstable against one."]}, "run_times": {"relaxation_and_ground_state": ["The learned potential PET-OMat, first guess at the structure, which DFT may not use (11 atoms): 7 s on 4 vCPUs (Intel Xeon).", "r²SCAN single point, 2 runs (11 atoms, 72 k-points, spin-polarised): 19 to 23 s each on 4 vCPUs (Intel Xeon).", "r²SCAN single point, 17 runs (spin-polarised): from 16 s (11 atoms, 336 k-points, light settings) to 92 s (22 atoms, 168 k-points, light settings) on 16 vCPUs (Intel Xeon), summing to 13 min.", "r²SCAN relaxation, 3 runs (spin-polarised, 5 steps): from 27 s (11 atoms, 120 k-points) to 57 s (22 atoms, 120 k-points) on 16 vCPUs (Intel Xeon), summing to 2.1 min.", "r²SCAN single point with band energies (22 atoms, 280 k-points, bands at 218 k-points, spin-polarised): 3.1 min on 16 vCPUs (Intel Xeon).", "Together these used 5.0 vCPU-hours."]}}